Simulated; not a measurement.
{"formula": "Zr5Mn4Pd", "space_group": "P4/mmm", "property": "relaxed structure and formation energy", "method": {"name": "r²SCAN", "program": "dft", "known_error": "On magnetic metals in our tests, it missed measured formation enthalpies by 0.08 eV per atom and volumes by 2% on average. Its competing phases and elements may have used any of our builds. Put on one zero, their energies agreed within 0.13 meV per atom in nine of ten, but about one magnetic run in fifty ended in another state."}, "notes": ["A learned potential took the relaxation's first steps, and DFT finished it. No distortion of lower symmetry was looked for, except any that an order of spins or orbitals brings, so the crystal may be unstable against one.", "The hull is built from a list of measured and predicted phases of these elements, in the same method. Most of those were relaxed by a learned potential and then loosely by DFT, which in a few left the potential's cell as it was.", "In our tests the cohesive energies of 22 transition metals missed by 0.4 eV per atom on average, and a compound carries its elements' errors in proportion.", "The states at the Fermi level are averaged over about 0.1 eV.", "A label such as Zr1 counts that element's sites, in the structure's order.", "The formation energy is relative to ω-Zr (lower in r²SCAN than its usual form), antiferromagnetic δ-Mn (lower in r²SCAN than its usual form) and fcc Pd (ferromagnetic in r²SCAN, unlike the real metal; the moments lower that metal by about 10 meV per Pd atom).", "Our list of phases has no other structure of this formula, so none was compared.", "r²SCAN can give a metal moments that are too large, or that the real one lacks, and can choose the wrong order.", "r²SCAN's large moments on Mn made several metals' volumes over 5% too large in our tests."], "caution": "Some of these results are doubtful; see the notes after them.", "structure": {"cell": {"a": 3.121, "c": 19.384}, "sites": [["Zr", "1a", 0, 0, 0], ["Zr", "2g", 0, 0, 0.2037], ["Zr", "2g", 0, 0, 0.4021], ["Mn", "2h", 0.5, 0.5, 0.1002], ["Mn", "2h", 0.5, 0.5, 0.3047], ["Pd", "1d", 0.5, 0.5, 0.5]], "relaxed_in": "r²SCAN", "before_relaxation": {"source": "a guess, made by putting other elements into a known structure and scaling its cell", "space_group": "P4/mmm", "cell": {"a": 3.214, "c": 15.978}, "sites": [["Zr", "1a", 0, 0, 0], ["Zr", "2g", 0, 0, 0.1992], ["Zr", "2g", 0, 0, 0.3939], ["Mn", "2h", 0.5, 0.5, 0.0996], ["Mn", "2h", 0.5, 0.5, 0.3018], ["Pd", "1d", 0.5, 0.5, 0.5]]}}, "values": {"formation_energy_eV_per_atom": -0.144, "energy_above_hull_meV_per_atom": 106, "cohesive_energy_eV_per_atom": 4.69, "band_gap_eV": 0.0, "states_at_fermi_level_per_eV_per_atom": 0.7, "unenhanced_sommerfeld_coefficient_mJ_per_K2_per_mol_of_atoms": 1.64, "density_g_per_cm3": 6.88, "volume_Å3_per_atom": 18.88, "magnetic_order": "antiferromagnetic", "kind_of_order_is_decided_in_this_method": false, "net_moment_μB_per_formula_unit": 0.0, "dimensions_of_bonding": 3, "is_polar": false, "nearest_neighbours_Å": {"Zr–Mn": 2.91, "Zr–Pd": 2.91}, "neighbours": {"Zr1": "8 Mn at 2.94 Å and 4 Zr at 3.12 Å [cuboctahedron]", "Zr2": "8 Mn (4 at 2.95 and 4 at 2.98 Å) and 4 Zr at 3.12 Å [cuboctahedron]", "Zr3": "4 Mn at 2.91 Å, 4 Pd at 2.91 Å and 4 Zr at 3.12 Å [cuboctahedron]", "Mn1": "8 Zr (4 at 2.94 and 4 at 2.98 Å) and 4 Mn at 3.12 Å [cuboctahedron]", "Mn2": "8 Zr (4 at 2.91 and 4 at 2.95 Å) and 4 Mn at 3.12 Å [cuboctahedron]", "Pd": "8 Zr at 2.91 Å and 4 Pd at 3.12 Å [cuboctahedron]"}, "shortest_distances_of_other_pairs_Å": {"Mn–Pd": 3.79}, "lowest_mixture_of_other_formulas": [{"formula": "ZrMn2", "space_group": "P6_3/mmc", "share_of_atoms": 0.6, "formation_energy_eV_per_atom": -0.171, "structure_is_from": "the Materials Project"}, {"formula": "Zr2Pd", "space_group": "I4/mmm", "share_of_atoms": 0.3, "formation_energy_eV_per_atom": -0.49, "structure_is_from": "the Materials Project"}, {"formula": "Zr", "share_of_atoms": 0.1}], "energy_above_that_mixture_meV_per_atom": 106}, "notes_on_the_results": {"notes": ["The crystal's relaxation moved far from the starting structure.", "The magnetic order is undecided, since the lowest states are too close to rank with confidence."]}, "run_times": {"relaxation_and_ground_state": ["The learned potential PET-OMat, first guess at the structure, which DFT may not use (10 atoms): 8 s on 4 vCPUs (AMD EPYC).", "r²SCAN single point, 3 runs (10 atoms, spin-polarised): from 21 s (50 k-points) to 61 s (288 k-points, light settings) on 4 vCPUs (AMD EPYC), summing to 2.1 min.", "r²SCAN single point (20 atoms, 144 k-points, spin-polarised, light settings): 87 s on 16 vCPUs (AMD EPYC).", "r²SCAN relaxation, 5 runs (spin-polarised): from 19 s (10 atoms, 196 k-points, 5 steps) to 66 s (20 atoms, 98 k-points, 7 steps) on 16 vCPUs (AMD EPYC), summing to 3.3 min.", "r²SCAN single point, 9 runs (10 atoms, spin-polarised, light settings): from 20 s (324 k-points) to 32 s (288 k-points) on 4 vCPUs (AMD EPYC), summing to 4.0 min.", "r²SCAN single point, 26 runs (spin-polarised): from 13 s (10 atoms, 512 k-points, light settings) to 94 s (40 atoms, 128 k-points, light settings) on 16 vCPUs (AMD EPYC), summing to 11 min.", "r²SCAN single point with band energies (20 atoms, 242 k-points, bands at 104 k-points, spin-polarised): 74 s on 16 vCPUs (AMD EPYC).", "Together these used 5.0 vCPU-hours."]}}